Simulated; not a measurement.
{"formula": "Sc4NiRu2", "space_group": "R-3m", "property": "Bader charges", "method": {"name": "r²SCAN, with Bader's analysis of the density", "program": "our DFT code", "known_error": "In our tests on over 100 crystals, our DFT code's and VASP's mean charges of an element differed by 0.01 e in the median, and by about 0.3 e at most, in perchlorates, where our DFT code's match a calculation with all the electrons."}, "notes": ["A Bader charge is not an oxidation state: in a salt it's usually smaller, and in an alloy it also counts how the atoms share the space.", "Our own script averages the atoms' charges, and gives any maximum of the density on a bond between two like atoms of a non-metal or metalloid to those atoms.", "Electrons between the atoms, as in an electride, count as an atom's unless the density has a maximum there."], "values": {"mean_charges_e": {"Sc": 1.42, "Ni": -1.06, "Ru": -2.3}, "mean_basin_volumes_Å3": {"Sc": 11.8, "Ni": 18.0, "Ru": 30.7}}, "structure": {"cell": {"a": 4.477, "c": 21.89}, "sites": [["Sc", "6c", 0, 0, 0.1267], ["Sc", "6c", 0, 0, 0.3774], ["Ni", "3a", 0, 0, 0], ["Ru", "6c", 0, 0, 0.2535]], "relaxed_in": "r²SCAN", "starting_structure": "a calculated one from the Alexandria database"}, "ground_state": {"method": "r²SCAN", "program": "our DFT code", "energy_above_hull_meV_per_atom": 107, "magnetic_order": "none"}, "run_times": {"this_property": ["Our DFT code, r²SCAN single point with Bader charges (7 atoms, 864 k-points): 32 s on 4 vCPUs (Intel Xeon)."]}}